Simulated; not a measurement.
{"formula": "Cs2LiAuCl6", "space_group": "I4/mmm", "property": "spin–orbit splittings at the band edges", "method": {"name": "r²SCAN with spin–orbit coupling", "program": "dft", "known_error": "In our tests on 11 semiconductors with no atom heavier than tellurium, r²SCAN's split-off energies were typically 5% under the measured ones (in Carrier and Wei, arXiv:cond-mat/0403409), while its gaps are usually too narrow, and its spin splittings have had only one test against measurement (Sakano et al., arXiv:1205.3005)."}, "notes": ["The bands, and so the gap, were made self-consistent with spin–orbit coupling, with no atom moved.", "The crystal has an inversion, which with time reversal keeps every level twofold, so no band's spins are split.", "Coordinates of k are in the reciprocal axes of the conventional cell.", "The remaining notes are on the crystal's structure and ground state.", "In our tests on compounds of Rh, Ir, Pd, Pt or Au with oxygen or a halogen, the gap in r²SCAN+rVV10 was typically 30 to 50% narrower than HSE06's, which may itself be too wide."], "values": {"r²SCAN_gap_without_the_coupling_eV": 1.48, "r²SCAN_gap_with_the_coupling_eV": 1.43, "valence_top_at": "Γ", "conduction_bottom_at": "zone-boundary point k = (0.5, 0.5, 0.5)", "valence_spin_splitting_meV": 0, "valence_spin_splitting_coefficient_α_eV_Å": 0, "conduction_spin_splitting_meV": 0, "conduction_spin_splitting_coefficient_α_eV_Å": 0}, "structure": {"cell": {"a": 7.166, "c": 10.841}, "sites": [["Cs", "4d", 0, 0.5, 0.25], ["Li", "2a", 0, 0, 0], ["Au", "2b", 0, 0, 0.5], ["Cl", "4e", 0, 0, 0.2078], ["Cl", "8h", 0.2723, 0.2723, 0]], "relaxed_in": "r²SCAN+rVV10", "starting_structure": "a calculated one from the Open Quantum Materials Database"}, "ground_state": {"method": "r²SCAN+rVV10", "program": "dft", "energy_above_hull_meV_per_atom": 14, "magnetic_order": "none"}, "notes_on_the_results": {"notes": ["Without the coupling, neither edge is a threefold level that lies clear of the other bands, so no split-off energy is given."]}, "run_times": {"this_property": ["r²SCAN single point, 2 runs (10 atoms): 5 s (75 k-points) and 10 s (144 k-points) on 4 vCPUs (AMD EPYC).", "r²SCAN single point with band energies, 2 runs (10 atoms, 75 k-points): 10 s (bands at 42 k-points) and 10 s (bands at 33 k-points) on 4 vCPUs (AMD EPYC).", "r²SCAN+SOC single point with band energies (10 atoms, 75 k-points, with a search for the band edges over many further k-points): 20 s on 16 vCPUs (Intel Xeon).", "Together these used 7.7 vCPU-minutes."]}}